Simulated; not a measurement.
{"material": "amorphous Al₀.₈In₀.₂O₁.₅ on GaN", "family": "amorphous insulators on GaN and silicon carbide", "design": {"channel": "GaN", "host": "Al", "guest": "In", "share": 0.2, "nitrogen": 0}, "what": "one cell of amorphous Al₀.₈In₀.₂O₁.₅", "formula": "Al40In10O75", "method": "Quenched from the melt with the learned potential PET-MAD, which also gave the vibrations, and relaxed with its cell in r²SCAN (our DFT code). The gap with vibrations is from one snapshot, so its difference from the gap at rest is noisy. A gap is at Γ. It passes over one filled level for every 20 anions, and up to as many empty ones that are spread over fewer than ten atoms. Our DFT code is version 0.2.0, and VASP is version 6.6.1, in our patched build r10. PET-MAD gives forces in two ways, as the gradient of its energy and by a quicker direct prediction, which needn't agree with it. This cell was quenched with the gradient, and the glasses in the method's own check against measurements with the direct forces. The optical permittivity is from r²SCAN in VASP.", "check_against_measurements": {"summary": "Barriers for holes were compared with 18 photoemission values from three groups, mostly of simple oxides on GaN. A change of insulator within one group's values was 0.63 eV off, against 1.03 eV for predicting no change, but among the metal oxides alone it was hardly better than predicting no change. Barriers for electrons failed the same check (1.6 eV off, no better than no change), and oxynitrides, the interface's own dipole and the other properties are unchecked.", "properties": {"barrier for holes": {"bar": "missed, with an error in a change of 0.63 eV, where 0.5 was allowed and predicting no change gives 1.03", "least_change_taken_as_resolved": "0.65 eV"}}, "failed": {"barrier for electrons": "an error in a change of 1.63 eV, against a bar of 0.50 and 1.60 for predicting no change"}}, "known_limit": "Against 12 measured cases on GaN and SiC, ten of this method's conduction edges were within about 0.8 eV, as often high as low. MgO's was about 3 eV too low, and that of an oxide of Al and Ti 1.5 eV too high. So a change in the barrier for electrons between insulators was no better than predicting none.", "caveats": ["By our own rule, a cell is partly crystallised if its cations' strongest Bragg peak is over half a perfect crystal's. Glassy ones have 0.15 to 0.4 of it, and some lie between.", "The hybrid's gaps of these glasses can miss those of real films by about 2 eV either way. Silica's is 9.9 eV against a measured 8.9 (Afanas'ev and Stesmans, 2000), and MgO's barriers on GaN are 2.3 eV for holes and 0.1 for electrons, against a measured 1.2 and 2.8 (Supardan and colleagues, 2019)."], "quench_ps": 14.4, "partly_crystallised": false, "density_g_cm3": 3.796, "optical_permittivity_zz": 3.012, "gap_ev": {"r2scan": 3.07, "hse06": 4.177, "dielectric_dependent_pbe0": 5.739, "dielectric_dependent_pbe0_with_vibrations": 5.491}, "cations": {"Al": {"anions_around": 4.55, "median_bond_angstrom": 1.808}, "In": {"anions_around": 5.1, "median_bond_angstrom": 2.117}}, "largest_force_left_ev_angstrom": 0.037, "structure_from_learned_potential": {"lattice_angstrom": [[11.466, 0.0, 0.0], [0.0, 11.466, 0.0], [0.0, 0.0, 11.466]], "sites_fractional": [["Al", 0.9664, 0.6064, 0.2525], ["O", 0.2346, 0.4924, 0.5837], ["O", 0.0792, 0.1734, 0.7073], ["O", 0.8576, 0.8421, 0.6924], ["Al", 0.8675, 0.444, 0.9266], ["Al", 0.5831, 0.1012, 0.5438], ["O", 0.4457, 0.1526, 0.0158], ["In", 0.953, 0.7529, 0.0408], ["Al", 0.5258, 0.9007, 0.7398], ["Al", 0.7136, 0.0606, 0.7807], ["Al", 0.5678, 0.4389, 0.1974], ["O", 0.2704, 0.0816, 0.8252], ["O", 0.4626, 0.3664, 0.752], ["O", 0.481, 0.0336, 0.2455], ["O", 0.1241, 0.1775, 0.463], ["Al", 0.2217, 0.6235, 0.6735], ["Al", 0.2111, 0.9932, 0.9371], ["O", 0.1173, 0.817, 0.4214], ["Al", 0.6295, 0.0768, 0.2629], ["Al", 0.1912, 0.2174, 0.8093], ["O", 0.6763, 0.1427, 0.1287], ["Al", 0.8497, 0.362, 0.222], ["O", 0.2602, 0.3304, 0.9016], ["O", 0.6001, 0.7392, 0.4024], ["O", 0.0432, 0.736, 0.1955], ["O", 0.3772, 0.6393, 0.696], ["O", 0.7211, 0.4211, 0.1586], ["In", 0.1488, 0.4085, 0.2619], ["O", 0.592, 0.8008, 0.6354], ["O", 0.2796, 0.0699, 0.3179], ["In", 0.9515, 0.7614, 0.4988], ["O", 0.126, 0.5906, 0.3461], ["O", 0.0616, 0.3984, 0.4326], ["Al", 0.1584, 0.7369, 0.2981], ["O", 0.2014, 0.7794, 0.6597], ["O", 0.4394, 0.8224, 0.8322], ["O", 0.6304, 0.59, 0.2411], ["O", 0.0111, 0.7049, 0.8794], ["O", 0.9694, 0.4561, 0.2295], ["Al", 0.039, 0.56, 0.8436], ["Al", 0.5742, 0.3874, 0.6393], ["O", 0.916, 0.0871, 0.0152], ["O", 0.3528, 0.6663, 0.0049], ["In", 0.3247, 0.0751, 0.1432], ["Al", 0.9294, 0.9874, 0.9063], ["Al", 0.3532, 0.7874, 0.1018], ["In", 0.4502, 0.7269, 0.548], ["Al", 0.5823, 0.0837, 0.017], ["Al", 0.619, 0.8449, 0.1505], ["Al", 0.694, 0.8266, 0.9333], ["O", 0.6827, 0.7341, 0.0625], ["O", 0.4284, 0.6008, 0.4213], ["O", 0.4813, 0.4146, 0.0643], ["O", 0.8814, 0.6481, 0.374], ["O", 0.6038, 0.9332, 0.0282], ["O", 0.8978, 0.2531, 0.1292], ["Al", 0.4109, 0.6754, 0.8505], ["O", 0.0509, 0.6273, 0.5889], ["O", 0.7439, 0.5243, 0.9664], ["Al", 0.8537, 0.98, 0.5962], ["Al", 0.0357, 0.1817, 0.062], ["O", 0.8676, 0.6283, 0.1344], ["O", 0.0664, 0.2481, 0.9157], ["O", 0.0175, 0.4696, 0.9688], ["O", 0.8689, 0.0609, 0.7847], ["Al", 0.6488, 0.5616, 0.8524], ["Al", 0.7259, 0.5871, 0.1094], ["O", 0.0736, 0.9361, 0.8849], ["Al", 0.2683, 0.1929, 0.4144], ["Al", 0.6659, 0.3047, 0.4306], ["O", 0.6481, 0.1526, 0.3924], ["O", 0.676, 0.1395, 0.9079], ["O", 0.4248, 0.5313, 0.2272], ["O", 0.2857, 0.7535, 0.2304], ["In", 0.9291, 0.2416, 0.7704], ["O", 0.3508, 0.8653, 0.4705], ["In", 0.9497, 0.2705, 0.4748], ["O", 0.1809, 0.5592, 0.8025], ["Al", 0.4196, 0.4412, 0.3953], ["Al", 0.1468, 0.3767, 0.003], ["O", 0.4486, 0.4115, 0.545], ["In", 0.4386, 0.3135, 0.9211], ["In", 0.716, 0.5951, 0.4214], ["O", 0.3938, 0.1299, 0.4963], ["O", 0.3106, 0.9177, 0.0331], ["Al", 0.3394, 0.389, 0.6496], ["O", 0.6749, 0.4646, 0.7353], ["Al", 0.3386, 0.0985, 0.6584], ["Al", 0.3668, 0.5285, 0.0827], ["O", 0.2257, 0.4767, 0.0968], ["Al", 0.7334, 0.7516, 0.6857], ["O", 0.6873, 0.9258, 0.2635], ["Al", 0.4098, 0.0001, 0.3938], ["O", 0.8105, 0.317, 0.3637], ["O", 0.6889, 0.4451, 0.5166], ["O", 0.7874, 0.6334, 0.5991], ["O", 0.0229, 0.9284, 0.5922], ["Al", 0.2073, 0.8744, 0.5355], ["O", 0.8065, 0.8816, 0.4782], ["O", 0.9246, 0.1089, 0.546], ["Al", 0.6684, 0.8785, 0.4123], ["O", 0.1291, 0.2842, 0.1317], ["O", 0.6579, 0.9244, 0.8156], ["O", 0.552, 0.3731, 0.3361], ["O", 0.2221, 0.0147, 0.5985], ["Al", 0.1118, 0.5248, 0.4915], ["O", 0.8278, 0.2991, 0.9119], ["O", 0.7001, 0.7053, 0.8277], ["O", 0.6136, 0.2521, 0.5777], ["Al", 0.4912, 0.6632, 0.2904], ["O", 0.9039, 0.5051, 0.785], ["O", 0.2851, 0.2475, 0.6761], ["Al", 0.7954, 0.1905, 0.0265], ["O", 0.71, 0.0481, 0.6276], ["O", 0.4828, 0.0391, 0.6819], ["O", 0.5063, 0.5655, 0.8868], ["O", 0.5539, 0.9685, 0.4588], ["Al", 0.08, 0.0838, 0.5795], ["O", 0.2995, 0.3406, 0.3609], ["In", 0.0426, 0.8211, 0.7433], ["Al", 0.808, 0.483, 0.6548], ["O", 0.8799, 0.3465, 0.6288], ["O", 0.8446, 0.8708, 0.9576], ["O", 0.4884, 0.7789, 0.1855], ["O", 0.1579, 0.0776, 0.056]]}, "structure_after_r2scan": {"lattice_angstrom": [[11.282, 0.147, -0.06], [0.147, 11.707, 0.233], [-0.06, 0.233, 11.357]], "sites_fractional": [["Al", 0.9732, 0.6016, 0.2561], ["O", 0.236, 0.4879, 0.5933], ["O", 0.0778, 0.1729, 0.7083], ["O", 0.861, 0.8409, 0.6843], ["Al", 0.865, 0.4422, 0.9243], ["Al", 0.58, 0.1045, 0.5376], ["O", 0.4429, 0.1537, 0.0157], ["In", 0.9566, 0.7499, 0.0413], ["Al", 0.5252, 0.898, 0.7371], ["Al", 0.7093, 0.0584, 0.7732], ["Al", 0.5674, 0.4447, 0.1986], ["O", 0.2705, 0.0805, 0.8283], ["O", 0.468, 0.3635, 0.7546], ["O", 0.4775, 0.0341, 0.2456], ["O", 0.1264, 0.1808, 0.466], ["Al", 0.2175, 0.6226, 0.6725], ["Al", 0.2096, 0.993, 0.9409], ["O", 0.1189, 0.8097, 0.4211], ["Al", 0.6267, 0.0763, 0.2628], ["Al", 0.1916, 0.2172, 0.8096], ["O", 0.6739, 0.141, 0.1245], ["Al", 0.8528, 0.3618, 0.2223], ["O", 0.26, 0.3283, 0.8975], ["O", 0.5962, 0.7424, 0.4003], ["O", 0.0534, 0.7291, 0.1941], ["O", 0.3759, 0.6423, 0.6927], ["O", 0.7224, 0.4271, 0.1618], ["In", 0.1514, 0.4028, 0.2611], ["O", 0.5912, 0.8025, 0.6324], ["O", 0.2768, 0.0774, 0.3217], ["In", 0.9508, 0.7543, 0.4981], ["O", 0.1295, 0.5852, 0.3483], ["O", 0.0633, 0.3984, 0.4375], ["Al", 0.1657, 0.7289, 0.3031], ["O", 0.1961, 0.7779, 0.662], ["O", 0.4338, 0.8222, 0.8285], ["O", 0.6243, 0.5923, 0.2388], ["O", 0.0039, 0.7031, 0.8777], ["O", 0.9727, 0.4537, 0.2298], ["Al", 0.0367, 0.5619, 0.844], ["Al", 0.5795, 0.3859, 0.6389], ["O", 0.9152, 0.0906, 0.0175], ["O", 0.3438, 0.6693, 0.0054], ["In", 0.3213, 0.0794, 0.1444], ["Al", 0.9281, 0.9901, 0.9138], ["Al", 0.3522, 0.7853, 0.1014], ["In", 0.4506, 0.7271, 0.5443], ["Al", 0.5813, 0.0827, 0.0109], ["Al", 0.6222, 0.8465, 0.1485], ["Al", 0.6969, 0.8267, 0.9311], ["O", 0.6861, 0.7369, 0.0624], ["O", 0.4281, 0.6003, 0.4225], ["O", 0.4805, 0.4154, 0.0665], ["O", 0.8837, 0.6424, 0.3751], ["O", 0.6056, 0.9355, 0.0234], ["O", 0.8973, 0.2535, 0.1308], ["Al", 0.4026, 0.6787, 0.8479], ["O", 0.0573, 0.6226, 0.5884], ["O", 0.7447, 0.5273, 0.9671], ["Al", 0.8557, 0.9789, 0.5837], ["Al", 0.0351, 0.1829, 0.0646], ["O", 0.8714, 0.6279, 0.1372], ["O", 0.0644, 0.2499, 0.9153], ["O", 0.0156, 0.4656, 0.9684], ["O", 0.8672, 0.0608, 0.787], ["Al", 0.6463, 0.5662, 0.8509], ["Al", 0.7276, 0.5896, 0.1097], ["O", 0.0734, 0.9342, 0.8904], ["Al", 0.2719, 0.1959, 0.4172], ["Al", 0.6684, 0.3038, 0.4305], ["O", 0.6442, 0.1572, 0.3873], ["O", 0.6707, 0.1387, 0.8976], ["O", 0.4191, 0.53, 0.2269], ["O", 0.3019, 0.735, 0.241], ["In", 0.9236, 0.2371, 0.7751], ["O", 0.3471, 0.8698, 0.4702], ["In", 0.9526, 0.2738, 0.4826], ["O", 0.1828, 0.565, 0.8095], ["Al", 0.4198, 0.4445, 0.3942], ["Al", 0.1473, 0.3732, 0.0007], ["O", 0.4501, 0.4093, 0.5449], ["In", 0.4422, 0.3152, 0.926], ["In", 0.7114, 0.5963, 0.416], ["O", 0.401, 0.1307, 0.4971], ["O", 0.3069, 0.9171, 0.0413], ["Al", 0.3432, 0.3827, 0.652], ["O", 0.6717, 0.471, 0.735], ["Al", 0.339, 0.0962, 0.6663], ["Al", 0.3633, 0.5282, 0.0786], ["O", 0.2242, 0.4712, 0.0922], ["Al", 0.7359, 0.7524, 0.683], ["O", 0.6859, 0.9268, 0.2612], ["Al", 0.4075, 0.0023, 0.3963], ["O", 0.8129, 0.3153, 0.3649], ["O", 0.6932, 0.4464, 0.5169], ["O", 0.7864, 0.6366, 0.5958], ["O", 0.0302, 0.9315, 0.5868], ["Al", 0.1996, 0.8783, 0.5377], ["O", 0.8103, 0.8816, 0.4695], ["O", 0.9236, 0.1101, 0.5438], ["Al", 0.6658, 0.8762, 0.4113], ["O", 0.1337, 0.2792, 0.1325], ["O", 0.6601, 0.922, 0.8103], ["O", 0.5536, 0.3765, 0.3382], ["O", 0.227, 0.0138, 0.6021], ["Al", 0.1145, 0.5184, 0.495], ["O", 0.8195, 0.3021, 0.9129], ["O", 0.7012, 0.7069, 0.8273], ["O", 0.6193, 0.2513, 0.5784], ["Al", 0.4705, 0.667, 0.284], ["O", 0.9025, 0.5079, 0.7826], ["O", 0.2885, 0.2444, 0.6765], ["Al", 0.7929, 0.1926, 0.0284], ["O", 0.7112, 0.0443, 0.6193], ["O", 0.4863, 0.0395, 0.6863], ["O", 0.5025, 0.5707, 0.8903], ["O", 0.5558, 0.9718, 0.457], ["Al", 0.0814, 0.0847, 0.5824], ["O", 0.3022, 0.3417, 0.3633], ["In", 0.0423, 0.8265, 0.7486], ["Al", 0.8064, 0.4856, 0.6525], ["O", 0.8803, 0.3493, 0.6335], ["O", 0.8466, 0.8729, 0.9606], ["O", 0.4907, 0.7818, 0.1772], ["O", 0.1551, 0.0772, 0.0564]]}, "run_times": ["r²SCAN and HSE06 on the channel's crystal in our DFT code (4 atoms): 11 s on 16 vCPUs (Intel Xeon).", "melt and quench of the insulator on the channel with PET-MAD, 10 runs (302 atoms): 813 to 5,511 s each on 16 vCPUs (AMD EPYC, Intel Xeon).", "r²SCAN relaxation of the stack in our DFT code, 10 runs (392 atoms): 219 to 1,304 s each on 16 vCPUs (AMD EPYC, Intel Xeon).", "melt, quench and vibrations of the glass with PET-MAD, on its energy's gradient, 6 runs (125 atoms): 5,043 to 5,332 s each on 4 vCPUs (AMD EPYC).", "r²SCAN relaxation of the glass in our DFT code, 6 runs (125 atoms): 75 to 488 s each on 16 vCPUs (AMD EPYC, Intel Xeon).", "levels of the glass in our DFT code, once with HSE06 and twice with dielectric-dependent PBE0, 6 runs (125 atoms): 154 to 450 s each on 16 vCPUs (AMD EPYC, Intel Xeon)."]}